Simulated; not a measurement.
{"formula": "CsMnInCl4", "space_group": "P2_1/m", "property": "effective masses", "method": {"name": "r²SCAN+U+rVV10 without spin–orbit coupling or phonons, as the bare bands' conductivity masses, averaged over each edge's carriers at 300 K", "program": "The DFT code and BoltzTraP2 26.3.1", "known_error": "We have no test on magnets, whose masses depend strongly on the functional and the U."}, "notes": ["A carrier's mass is the harmonic mean over directions.", "The distance to the next band is the least at one k-point, among the states within 0.1 eV of the edge.", "Spin–orbit coupling on its heavy atoms can change the masses markedly.", "The moments are held in their order, which a real crystal may have lost at 300 K. Another order, even of nearly the same energy, can halve or double a heavy mass.", "These masses can depend strongly on the U, and with the same U two codes differed by a quarter in one of our tests. Real carriers in such a crystal may hop as small polarons, which are left out.", "Coordinates of k are in the reciprocal axes of the conventional cell.", "The remaining notes are on the crystal's structure and ground state.", "In our tests on five chlorides and bromides, the gap in r²SCAN with a U was up to 1.5 eV too narrow.", "r²SCAN+U+rVV10 can choose the wrong magnetic order, or give one to a crystal that really has none."], "values": {"electron_mass_mₑ": 1.1, "electron_masses_by_direction_mₑ": {"along a": 0.61, "along b": 1.0, "normal to the ab plane": 12}, "electron_density_of_states_mass_mₑ": 2.4, "effective_density_of_conduction_states_at_300_K_per_cm3": 9.6e+19, "conduction_bottom_at": "near k = (0.49, 0.19, −0.47)", "distance_to_the_next_conduction_band_of_its_spin_eV": 0.4, "hole_mass_mₑ": 1.6, "hole_masses_by_direction_mₑ": {"along a": 0.61, "normal to the ab plane": 7.1, "along b": 24}, "hole_density_of_states_mass_mₑ": 4.6, "effective_density_of_valence_states_at_300_K_per_cm3": 2.5e+20, "valence_top_at": "zone-boundary point k = (0.5, 0.5, −0.5)", "distance_to_the_next_valence_band_of_its_spin_eV": 0.03}, "structure": {"cell": {"a": 6.304, "b": 7.202, "c": 9.584, "beta": 101.15}, "sites": [["Cs", "2e", 0.2404, 0.25, 0.0909], ["Mn", "2e", 0.3995, 0.25, 0.7034], ["In", "2e", 0.847, 0.25, 0.4793], ["Cl", "2e", 0.3755, 0.25, 0.4524], ["Cl", "2e", 0.7447, 0.25, 0.8452], ["Cl", "4f", 0.2269, 0.5168, 0.773]], "relaxed_in": "r²SCAN+U+rVV10 (U = 1.7 eV on Mn)", "starting_structure": "a calculated one from the Alexandria database"}, "ground_state": {"method": "r²SCAN+U+rVV10", "program": "dft", "energy_above_hull_meV_per_atom": 65, "magnetic_order": "antiferromagnetic"}, "run_times": {"this_property": ["r²SCAN+U+rVV10 single point with band energies, 7 runs (14 atoms, 90 k-points, spin-polarised): from 32 s (bands at 44 k-points) to 2.8 min (bands at 181 k-points) on 16 vCPUs, summing to 9.4 min.", "BoltzTraP2, band interpolation and Boltzmann transport (14 atoms, 8 bands, 666 irreducible k-points): 19 s on 4 vCPUs (Intel Xeon).", "Together these used 2.5 vCPU-hours."]}}